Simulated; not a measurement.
{"formula": "La2Ag3Au4", "space_group": "Fmmm", "property": "Bader charges", "method": {"name": "r²SCAN, with Bader's analysis of the density", "program": "our DFT code", "known_error": "In our tests on over 100 crystals, our DFT code's and VASP's mean charges of an element differed by 0.01 e in the median, and by about 0.3 e at most, in perchlorates, where our DFT code's match a calculation with all the electrons."}, "notes": ["Sites are numbered by element in the order of the structure's list, and are given only where an element's atoms differ by 0.05 e or more.", "A Bader charge is not an oxidation state: in a salt it's usually smaller, and in an alloy it also counts how the atoms share the space.", "Our own script averages the atoms' charges, and gives any maximum of the density on a bond between two like atoms of a non-metal or metalloid to those atoms.", "Electrons between the atoms, as in an electride, count as an atom's unless the density has a maximum there.", "The values leave out spin–orbit coupling."], "structure": {"cell": {"a": 5.552, "b": 9.489, "c": 14.762}, "sites": [["La", "8i", 0, 0, 0.3543], ["Ag", "4a", 0, 0, 0], ["Ag", "8e", 0.25, 0.25, 0], ["Au", "16m", 0, 0.1633, 0.1694]], "relaxed_in": "r²SCAN", "starting_structure": "a calculated one from the Alexandria database"}, "values": {"mean_charges_e": {"La": 1.62, "Ag": -0.17, "Au": -0.68}, "charges_of_unlike_sites_e": {"Ag1": -0.12, "Ag2": -0.2}, "mean_basin_volumes_Å3": {"La": 21.4, "Ag": 19.4, "Au": 23.4}}, "ground_state": {"method": "r²SCAN", "program": "our DFT code", "energy_above_hull_meV_per_atom": 56, "magnetic_order": "none"}, "run_times": {"this_property": ["Our DFT code, r²SCAN single point with Bader charges (9 atoms, 448 k-points): 40 s on 4 vCPUs (AMD EPYC)."]}}